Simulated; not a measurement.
{"formula": "Sc3Te2", "space_group": "Pnma", "property": "orbital make-up of the electronic states", "method": {"name": "r²SCAN, with Löwdin's projections of the states", "program": "our DFT code", "known_error": "In our tests on 61 crystals, our DFT code and VASP agreed within 0.05 eV on a centre and 1 point on a share nine times in ten, but another choice of orbitals often changes a share by 10 to 60% of itself, and typically moves a centre by 0.1 eV, or by 0.3 for an early metal's d and 0.7 for a metal's p."}, "notes": ["Our DFT code projects the states on free atoms' orbitals, made orthogonal by Löwdin's method, and our own script averages over energy, so counts and shares are approximate.", "A shell's centre is the mean energy of the middle 80% of its filled states, over all its element's atoms, and its marks are the means around their 10% and 90% points. Its count includes its share of the bonds, so a formally empty shell has one too.", "Energies are from the Fermi level, and states are counted down to −17 eV. A shell may have gaps between its marks, so its centre is a mean and needn't be a level. Weight in a distant band can pull a mark far out, and the centre too.", "Densities of states are of both spins, and are converged to about 5%, except beside narrow peaks and in dips. Those at the Fermi level are averaged over about 0.1 eV, so beside a steep edge they take in its tail.", "The rest of the states lies in shells that aren't named, such as most elements' outer s, or in no orbital, as between the atoms. Most metals' empty p shells aren't projected on, so their neighbours' counts and shares take in part of that weight.", "The d shell of Sc is wide enough to take in part of the neighbours' states, so its weight in the filled states and at the Fermi level can be too high.", "These states are calculated without spin–orbit coupling, which would split Te 5p."], "structure": {"cell": {"a": 11.214, "b": 3.941, "c": 10.802}, "sites": [["Sc", "4c", 0.0391, 0.25, 0.123], ["Sc", "4c", 0.2079, 0.25, 0.7953], ["Sc", "4c", 0.3737, 0.25, 0.071], ["Te", "4c", 0.3047, 0.25, 0.5013], ["Te", "4c", 0.4674, 0.25, 0.8228]], "relaxed_in": "r²SCAN", "starting_structure": "a calculated one from the Alexandria database"}, "values": {"filled_shells": {"Sc 3d": {"electrons_per_atom": 2.1, "centre_eV": -1.75, "lower_mark_eV": -6.2, "upper_mark_eV": -0.2}, "Te 5s": {"electrons_per_atom": 1.7, "centre_eV": -12.75, "lower_mark_eV": -13.2, "upper_mark_eV": -11.8}, "Te 5p": {"electrons_per_atom": 4.5, "centre_eV": -4.49, "lower_mark_eV": -5.9, "upper_mark_eV": -3.3}}, "states_at_the_fermi_level_per_eV_per_atom": 0.42, "mean_states_per_eV_per_atom_in_ranges_from_the_fermi_level": {"−1.5 to 0 eV": 0.67, "−0.3 to 0 eV": 0.7, "0 to 0.3 eV": 0.45, "0 to 1.5 eV": 0.82}, "shares_at_the_fermi_level_percent": {"Sc 3d": 85, "Te 5p": 3, "Te 5s": 1, "the rest": 12}, "states_at_the_fermi_level_per_eV_per_atom_of_its_element": {"Sc 3d": 0.6, "Te 5s": 0.006, "Te 5p": 0.036}}, "ground_state": {"method": "r²SCAN", "program": "our DFT code", "energy_above_hull_meV_per_atom": 2, "magnetic_order": "none"}, "notes_on_the_results": {"notes": ["Within 1.5 eV of the Fermi level the density of states, per eV and atom and averaged over about 0.1 eV, is highest (1.22) at −0.60 eV. It stays above half of that from −0.97 to −0.12 eV. Unaveraged, it is under 0.002, as in a gap or a very light band, from about −2.53 to −1.28 eV."]}, "run_times": {"this_property": ["Our DFT code, r²SCAN single point with density of states (20 atoms, 144 k-points, 612-point k-mesh for the density of states): 57 s on 16 vCPUs (AMD EPYC)."]}}